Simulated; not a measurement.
{"guest": "I", "face": "PtSi(011)", "about": "I in place of Pt, from the face inwards. That bears on whether it gathers at the face of a growing film of PtSi, or is buried in it. The face was cut from the crystal with a = 5.66, b = 3.63, c = 5.97 Å, with Si outermost.", "method": "Plane-wave PAW DFT in VASP 6.6.1, with its usual datasets at 450 eV. rev-vdW-DF2 made the structures, from the proposals of the learned potential PET-MAD. RPBE, BEEF-vdW and r²SCAN+rVV10 are single points on those, with all lengths scaled to each one's own lattice. The face is an ideal one, in a small cell with no other defect, and energies are electronic unless they say otherwise. The slab is Pt32Si32, 11.3 Å thick with its lowest 20 atoms held, in a cell of 0.79 nm² by 24.9 Å. Its k-mesh is 3×3 for structures and 4×4 shifted for energies, which are extrapolated from a Gaussian smearing of 0.2 eV, and have a dipole correction. The slab's runs have no spin, and each state was tested for a magnet from one start in rev-vdW-DF2. As the clean slab relaxed, an atom moved by 0.34 Å from the ideal cut. Against rev-vdW-DF2's, lengths are +0.7% in RPBE, +0.5% in BEEF-vdW, -0.5% in r²SCAN+rVV10. The guest is counted from HI less ½ H2, in the gas, and the atom that it replaces from solid Pt, which needn't be in equilibrium with this compound.", "search": "One Pt atom was replaced in each of 2 of its planes. At each site, PET-MAD relaxed 32 starts up to 1.5 Å off the site, and DFT the lowest one or two that stayed within 2.4 Å of it and left the other atoms on theirs. Any structure in which whole planes of the film had slid was set aside, even if lower, since these values are for the unfaulted film. The guest may be lower between the atoms, on top of the face, or where a neighbour has filled the site, none of which is sought here, and nor is any barrier.", "known_errors": ["Our check against measurements, mostly quoted ones, had only lone atoms in pure metals, with no halogen and only two on a lattice site. It added the interstitials' zero-point energies. For the deepest H's energy against the enthalpy of solution in the bulk, in 14 cases (H), rev-vdW-DF2 was off by a mean 0.11 eV (24% of their mean size), and by 21% in the changes between them, which met our mark. The first figure is 42% in RPBE, 52% in BEEF-vdW and 23% in r²SCAN+rVV10. For the face's state against the deepest, beside the enthalpy of segregation, in 15 cases (C, S, Si and H), rev-vdW-DF2 was off by a mean 0.29 eV (23% of their mean size), and by 56% in the changes between them, which missed our mark. The first figure is 25% in RPBE, 25% in BEEF-vdW and 30% in r²SCAN+rVV10. Those on a lattice site were off by 0.70 eV (50%) and 0.75 eV (79%), against measurements that we had marked beforehand as weak.", "In random samples, the differences between a case's states and tops moved by a mean 0.01 eV (1% of their mean size) and at most 0.10 eV, in 174 cases, with two more k-points each way in rev-vdW-DF2. Lone atoms' formation energies then moved by a mean 0.01 eV (1% of their mean size) and at most 0.14 eV, in 171 cases. The Bader charges' grid wasn't tested.", "Our DFT code, a second code with its own datasets, differed on the energies between states and tops by a mean 0.02 eV (1% of their mean size) and at most 0.14 eV, in 122 cases, and in r²SCAN+rVV10 by a mean 0.02 eV (1% of their mean size) and at most 0.15 eV, in 122 cases. It didn't repeat the formation energies.", "On lattice sites, a larger slab moved those differences in rev-vdW-DF2 by a mean 0.11 eV (13% of their mean size) and at most 0.53 eV, in 18 cases, and the formation energies by a mean 0.09 eV (5% of their mean size) and at most 0.59 eV, in 20 cases.", "Between the atoms, a larger slab moved those differences in rev-vdW-DF2 by a mean 0.08 eV (4% of their mean size) and at most 0.37 eV, in 9 cases, and the formation energies by a mean 0.05 eV (4% of their mean size) and at most 0.20 eV, in 9 cases.", "With three times the starts, on the same potential, 1 of 119 states and 1 of 15 tops were new or over 0.05 eV lower."], "sites": [{"site_under_the_outermost_atoms_Å": 1.0, "outcome": "No minimum was found with the guest on that site. DFT's starts ended 2 with the guest over 2.4 Å from the site."}, {"site_under_the_outermost_atoms_Å": 4.0, "the_guest_lies": "in the site", "formation_energy_eV": {"rev-vdW-DF2": 5.62, "RPBE": 6.19, "BEEF-vdW": 5.83, "r²SCAN+rVV10": 6.41, "range": "0.79 eV, 13% of their mean size", "signs": "agree"}, "in_rev-vdW-DF2": {"move_off_the_site_Å": 0.59, "height_over_the_clean_face's_outermost_atoms_Å": -4.01, "nearest_neighbours_Å": {"Si": [2.57, 2.69, 2.87, 3.06, 3.09], "Pt": [2.71]}, "bader_charge_e": -0.15, "largest_move_of_a_film_atom_Å": 0.99, "it_and_its_neighbours_Å": "I 0.00 0.00 -4.01; Si 0.48 0.24 -6.53; Si 2.16 -0.97 -2.74; Pt 2.01 1.69 -3.36; Si -0.17 2.22 -2.20; Si -2.69 -0.96 -5.10; Si 0.57 -2.84 -5.10"}}], "doubts": ["Some of these results are doubtful; see the notes after them."], "notes_on_the_results": {"doubts": ["The state at 4.0 Å has a whole plane of the film shifted sideways by 0.3 Å, so its energy may depend on the slab's size.", "The state at 4.0 Å isn't the lowest that was found. A structure with one of the film's atoms moved by over 1.5 Å lies 1.25 eV lower, in rev-vdW-DF2 on the structures' mesh, and such structures weren't sought for themselves."]}, "run_times": ["rev-vdW-DF2 single points on a crystal at several volumes in VASP, 2 runs (1 to 8 atoms): 353 to 790 s each on 16 vCPUs (AMD EPYC, Intel Xeon).", "RPBE single points on a crystal at several volumes in VASP, 2 runs (1 to 8 atoms): 21 to 208 s each on 16 vCPUs (AMD EPYC).", "BEEF-vdW single points on a crystal at several volumes in VASP, 2 runs (1 to 8 atoms): 467 to 862 s each on 16 vCPUs (AMD EPYC).", "r²SCAN+rVV10 single points on a crystal at several volumes in VASP, 2 runs (1 to 8 atoms): 132 to 845 s each on 16 vCPUs (AMD EPYC).", "a search with the learned potential PET-MAD, 3 runs (64 atoms): 59 to 146 s each on 16 vCPUs (AMD EPYC, Intel Xeon).", "rev-vdW-DF2 relaxation of a slab in VASP, with the learned potential PET-MAD choosing the steps, 7 runs (64 atoms): 675 to 3,972 s each on 16 vCPUs (AMD EPYC, Intel Xeon).", "rev-vdW-DF2 single point on a slab in VASP, with Bader's charges by critic2, 2 runs (64 atoms): 338 to 562 s each on 16 vCPUs (AMD EPYC).", "RPBE, BEEF-vdW and r²SCAN+rVV10 single points on a slab in VASP, 2 runs (64 atoms): 1,931 to 4,859 s each on 16 vCPUs (Intel Xeon).", "rev-vdW-DF2 test for spin in VASP, 2 runs (64 atoms): 1,245 to 7,683 s each on 16 vCPUs (AMD EPYC).", "rev-vdW-DF2 relaxation of a molecule, and its single points in four functionals, in VASP, 2 runs (2 atoms): 132 to 291 s each on 16 vCPUs (AMD EPYC, Intel Xeon)."]}